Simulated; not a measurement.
{"formula": "YPtZn11", "space_group": "C2/m", "property": "plasma frequency and Fermi velocity", "method": {"name": "r²SCAN", "program": "The DFT code and BoltzTraP2 26.3.1", "known_error": "In our tests on 28 metals, its plasma frequencies missed the measured ones by 13% in the median and were mostly too high, most of all in the magnets Fe and FeSn, at 1.7 and 2.6 times the measured."}, "notes": ["BoltzTraP2 interpolated the bands from 6280 irreducible k-points. The sums over the Fermi surface are at 300 K, without spin–orbit coupling. The plasma frequency is Drude's, unscreened. All electrons are taken to have one mean free path λ, which isn't calculated. Correlations that make electrons heavier are left out."], "structure": {"cell": {"a": 5.111, "b": 12.517, "c": 6.686, "beta": 111.79}, "sites": [["Y", "2a", 0, 0, 0], ["Pt", "2c", 0, 0, 0.5], ["Zn", "2d", 0, 0.5, 0.5], ["Zn", "4e", 0.25, 0.25, 0], ["Zn", "8j", 0.1044, 0.3903, 0.2153], ["Zn", "8j", 0.1664, 0.1766, 0.3545]], "relaxed_in": "r²SCAN", "starting_structure": "a calculated one from the Alexandria database"}, "values": {"plasma_frequency_eV": 5.18, "rms_fermi_velocity_1e5_m_per_s": 7.03, "resistivity_times_mean_free_path_1e-16_ohm_m2": 13.7, "lowest_plasma_frequency_eV": 4.67, "highest_plasma_frequency_eV": 5.63, "resistivity_times_mean_free_path_along_best_axis_1e-16_ohm_m2": 12.1, "resistivity_times_mean_free_path_along_worst_axis_1e-16_ohm_m2": 15.8}, "ground_state": {"method": "r²SCAN", "program": "dft", "energy_above_hull_meV_per_atom": 25, "magnetic_order": "none"}, "notes_on_the_results": {"notes": ["The plasma frequency is 5.63 eV at 15° from a, 5.18 at 15° from the normal to the ab plane and 4.67 along b, with a root mean square of 5.18. On their own k-mesh, these sums have 0.32 states per eV and atom at the Fermi level.", "The resistivity times λ is 12.1 × 10⁻¹⁶ Ω m² at 19° from [10−1], 13.7 at 2° from [101] and 15.8 along b, with a harmonic mean of 13.7."]}, "run_times": {"this_property": ["r²SCAN single point with band energies, 13 runs (13 atoms, 240 k-points): from 15 s (bands at 125 k-points) to 62 s (bands at 1,570 k-points) on 16 vCPUs (AMD EPYC), summing to 7.5 min.", "BoltzTraP2, band interpolation and Boltzmann transport, 4 runs (13 atoms, 7 bands): from 7 s (125 irreducible k-points) to 31 s (2,367 irreducible k-points) on 4 vCPUs (AMD EPYC), summing to 56 s.", "BoltzTraP2, band interpolation and Boltzmann transport (13 atoms, 7 bands, 6,280 irreducible k-points): 94 s on 32 vCPUs (AMD EPYC).", "Together these used 2.9 vCPU-hours."]}}